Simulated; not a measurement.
{"material": "Im-3m Ta(111) on P6₃/mmc Ti₂GaN(0001)", "family": "joints between two conductors", "design": {"substrate": "Ti2GaN", "film": "Ta", "fit": 1}, "method": "One abrupt interface between two stoichiometric slabs in vacuum, at 0 K, with the film strained to the substrate. Each crystal was relaxed beforehand in r²SCAN+rVV10 in VASP. The learned potential PET-MAD ranked its faces and endings, and with D3 chose the arrangement, and but for a ferromagnet set the film's thinning and inner displacements and each slab's far face, which DFT holds as they are. r²SCAN+rVV10 in our DFT code (PAW, 480 eV, dipole correction) relaxed up to 6 Å on each side of the interface, and the same atoms of each slab alone, for up to three pairs of endings. The values are those of the pair with the highest work of separation less what its two cuts cost in the potential.", "check_against_measurements": {"summary": "The works were compared with published values for 30 pairs. The 6 pairs of solid elements, whose values rest on estimated surface energies, were 0.27 J/m² off (root mean square), but the 24 of a metal on a carbide, nitride or boride, mostly measured as liquid drops and then raised by 28% (the median by which the solid metals' calculated surface energies exceed their liquids' measured surface tensions), were 1.3 J/m² too high on average, and their differences hardly beat predicting none (1.15 against 1.26 J/m²). The work functions of 41 faces, nearly all of elements, were 0.31 eV off, and 0.11 eV too low on average. Works between other compounds, and the distance, are unchecked. About a fifth of the library was added after this comparison: most of its magnets, ordered alloys and semimetals, every crystal of over 24 atoms, and those with Pr, Nd or a noble gas.", "properties": {"work of separation": {"bar": "missed, with an error in a change of 1.18 J/m², against a bar of 0.45 and 1.44 for predicting no change", "least_change_taken_as_resolved": "1.45 J/m²"}, "contact potential": {"bar": "missed, with an error in a change of 0.41 eV, against a bar of 0.30 and 0.82 for predicting no change", "least_change_taken_as_resolved": "0.45 eV"}}}, "known_limit": "Where a line on other endings gives only their values, their warnings weren't printed. Such an ending may have a field, charge in its bands, next to no gap or rearranged atoms, as about half of those in a test of junctions did.", "warnings": ["Nothing tests whether the two crystals would react, or whether this interface could be grown. Other faces, endings or oxygen contents can give very different values."], "substrate": {"formula": "Ti2GaN", "space_group": "P6_3/mmc", "lattice_lengths_A": [2.993, 2.993, 13.243], "face": "(0001)", "cells_in_the_ending": 1, "outer_planes_before_relaxing": "Ti, N at 1.2 Å, Ti at 2.3 Å", "bare_work_function_eV": 4.86}, "film": {"formula": "Ta", "space_group": "Im-3m", "lattice_lengths_A": [3.294, 3.294, 3.294], "face": "(111)", "cells_in_the_ending": 1, "outer_planes_before_relaxing": "Ta, Ta at 1.0 Å, Ta at 1.9 Å, Ta at 2.9 Å", "bare_work_function_eV": 3.82}, "fit": "3 cells of Ta(111) on 7 of Ti₂GaN(0001), with [11-2] along [5-4-10], in 54.3 Å² and 95 atoms; the film is strained by −1.9% and −1.9% in the plane and +2.0% along its normal", "values": {"work_of_separation_J_per_m2": 4.34, "shortest_distance_across_A": 2.65, "contact_potential_eV": -1.05}, "standard_errors": {}, "definitions": {"work_of_separation_J_per_m2": "The energy to part the interface into two relaxed slabs, with the film still strained.", "shortest_distance_across_A": "The shortest distance between an atom of the substrate and one of the film.", "contact_potential_eV": "The film's work function less the substrate's, on the bare faces that join."}, "search": ["the learned potential PET-MAD, with D3's dispersion, relaxed 32 placings of 2 pairs of endings, and has a work of separation of 4.91 J/m² for this one", "Ti₂GaN ends, before relaxing and in one cell of its face, in Ti, N at 1.2 Å, Ti at 2.3 Å"], "other_endings": ["in the same DFT with Ti₂GaN ending in Ga, Ti at 2.2 Å, which ranks 0.38 J/m² behind: contact potential −0.40 eV and work of separation 3.97 J/m²"], "bonding": "shortest distance across 2.65 Å (Ta–Ti, the film's atom first); contacts within 1.17 times their covalent radii and 0.7 Å of both atoms' shortest: Ta–Ti 35.0 per nm² at 2.65–3.66 Å", "structure": {"cell_A": [[-1.497, 7.776, 0.0], [-5.986, -5.184, 0.0], [0.0, 0.0, 38.4]], "symbols": "Ga Ti N Ti Ga Ti N Ti Ga Ti N Ti Ga Ti N Ti Ga Ti N Ti Ga Ti N Ti Ga Ti N Ti Ga Ti N Ti Ga Ti N Ti Ga Ti N Ti Ga Ti N Ti Ga Ti N Ti Ga Ti N Ti Ga Ti N Ti Ta Ta Ta Ta Ta Ta Ta Ta Ta Ta Ta Ta Ta Ta Ta Ta Ta Ta Ta Ta Ta Ta Ta Ta Ta Ta Ta Ta Ta Ta Ta Ta Ta Ta Ta Ta Ta Ta Ta", "substrate_atoms": 56, "positions_from_the_learned_potential_A": [[-4.49, -0.87, 7.08], [-3.0, -1.73, 9.24], [-4.49, -2.59, 10.39], [-4.49, -0.86, 11.55], [-2.99, -1.73, 13.68], [-4.49, -0.84, 15.85], [-4.49, -2.59, 16.94], [-3.01, -1.76, 18.06], [-5.99, 1.73, 7.08], [-4.49, 0.86, 9.24], [-5.99, 0.0, 10.39], [-5.99, 1.73, 11.55], [-4.49, 0.86, 13.68], [-5.96, 1.71, 15.84], [-5.97, 0.0, 17.0], [-4.49, 0.86, 18.37], [-3.0, 1.73, 7.08], [-1.5, 0.86, 9.24], [-3.0, 0.0, 10.39], [-3.0, 1.73, 11.55], [-1.5, 0.86, 13.68], [-3.02, 1.72, 15.84], [-3.01, 0.01, 17.0], [-1.5, 0.88, 18.08], [-4.49, 4.32, 7.08], [-3.0, 3.46, 9.24], [-4.49, 2.59, 10.39], [-4.49, 4.32, 11.55], [-2.99, 3.46, 13.68], [-4.49, 4.31, 15.81], [-4.5, 2.57, 17.0], [-2.96, 3.46, 18.06], [-5.99, -3.46, 7.08], [-5.99, 3.46, 9.24], [-0.0, 0.0, 10.39], [-5.99, -3.45, 11.55], [-5.99, 3.46, 13.68], [-5.99, -3.45, 15.81], [-0.01, 0.0, 16.93], [-6.0, 3.45, 18.09], [-1.5, 4.32, 7.08], [-5.99, -1.73, 9.24], [-1.5, 2.59, 10.39], [-1.5, 4.32, 11.55], [-5.99, -1.73, 13.68], [-1.48, 4.33, 15.81], [-1.5, 2.6, 16.94], [-5.98, -1.74, 18.09], [-1.5, -0.87, 7.08], [-1.5, 6.05, 9.24], [-3.0, 5.19, 10.39], [-1.5, -0.86, 11.55], [-1.5, 6.05, 13.68], [-1.51, -0.86, 15.81], [-2.99, 5.19, 16.93], [-1.52, 6.07, 18.06], [-2.0, 0.02, 31.32], [-3.0, 5.2, 30.54], [-6.98, 1.75, 29.77], [-4.99, 3.48, 28.66], [-3.0, 5.2, 27.74], [-6.99, 1.75, 26.76], [-2.0, 0.02, 25.79], [-3.0, 5.2, 24.87], [-6.99, 1.74, 23.83], [-1.99, 0.07, 22.94], [-3.0, 5.2, 22.07], [-6.73, 1.93, 20.75], [-1.88, -0.53, 20.3], [-5.0, 3.48, 31.32], [-4.49, 0.88, 30.54], [-2.49, 2.61, 29.77], [-6.49, -0.84, 28.66], [-4.49, 0.88, 27.74], [-2.5, 2.61, 26.76], [-4.99, 3.47, 25.79], [-4.49, 0.88, 24.84], [-2.5, 2.61, 23.82], [-5.04, 3.45, 22.94], [-4.49, 0.87, 21.9], [-2.46, 2.28, 20.75], [-4.58, 3.83, 20.3], [-6.49, -0.84, 31.32], [-5.99, -3.44, 30.54], [-3.99, -1.71, 29.77], [-2.0, 0.02, 28.66], [-5.99, -3.44, 27.74], [-3.99, -1.71, 26.76], [-6.49, -0.85, 25.79], [-5.99, -3.44, 24.82], [-3.99, -1.71, 23.83], [-6.44, -0.88, 22.94], [-5.99, -3.44, 21.81], [-4.27, -1.59, 20.76], [-1.02, 4.5, 20.31]], "relaxed_positions_A": [[-4.49, -0.87, 7.08], [-3.0, -1.73, 9.24], [-4.49, -2.59, 10.39], [-4.49, -0.86, 11.55], [-2.99, -1.73, 13.68], [-4.49, -0.83, 15.87], [-4.49, -2.6, 16.95], [-3.0, -1.76, 18.1], [-5.99, 1.73, 7.08], [-4.49, 0.86, 9.24], [-5.99, 0.0, 10.39], [-5.99, 1.73, 11.55], [-4.49, 0.86, 13.68], [-5.97, 1.72, 15.87], [-5.98, 0.0, 17.02], [-4.5, 0.85, 18.41], [-3.0, 1.73, 7.08], [-1.5, 0.86, 9.24], [-3.0, 0.0, 10.39], [-3.0, 1.73, 11.55], [-1.5, 0.86, 13.68], [-3.02, 1.72, 15.86], [-3.0, 0.01, 17.02], [-1.5, 0.87, 18.13], [-4.49, 4.32, 7.08], [-3.0, 3.46, 9.24], [-4.49, 2.59, 10.39], [-4.49, 4.32, 11.55], [-2.99, 3.46, 13.68], [-4.49, 4.32, 15.82], [-4.5, 2.58, 17.02], [-2.97, 3.46, 18.1], [-5.99, -3.46, 7.08], [-5.99, 3.46, 9.24], [-0.0, 0.0, 10.39], [-5.99, -3.45, 11.55], [-5.99, 3.46, 13.68], [-5.99, -3.45, 15.83], [-0.01, -0.0, 16.94], [-6.0, 3.44, 18.13], [-1.5, 4.32, 7.08], [-5.99, -1.73, 9.24], [-1.5, 2.59, 10.39], [-1.5, 4.32, 11.55], [-5.99, -1.73, 13.68], [-1.49, 4.33, 15.82], [-1.5, 2.6, 16.95], [-5.98, -1.74, 18.14], [-1.5, -0.87, 7.08], [-1.5, 6.05, 9.24], [-3.0, 5.19, 10.39], [-1.5, -0.86, 11.55], [-1.5, 6.05, 13.68], [-1.51, -0.85, 15.82], [-3.0, 5.19, 16.95], [-1.52, 6.06, 18.1], [-2.0, 0.02, 31.4], [-2.99, 5.2, 30.62], [-6.98, 1.74, 29.85], [-4.99, 3.47, 28.74], [-2.99, 5.2, 27.82], [-6.99, 1.74, 26.84], [-2.0, 0.01, 25.87], [-2.99, 5.18, 24.95], [-6.99, 1.73, 23.9], [-1.99, 0.08, 23.0], [-3.0, 5.18, 22.14], [-6.65, 1.9, 20.8], [-1.81, -0.57, 20.36], [-4.99, 3.47, 31.4], [-4.49, 0.88, 30.62], [-2.49, 2.6, 29.85], [-6.49, -0.85, 28.74], [-4.49, 0.88, 27.82], [-2.5, 2.6, 26.84], [-4.99, 3.47, 25.87], [-4.51, 0.88, 24.93], [-2.52, 2.59, 23.91], [-5.08, 3.44, 22.98], [-4.5, 0.84, 22.07], [-2.53, 2.24, 20.82], [-4.58, 3.87, 20.35], [-6.49, -0.85, 31.4], [-5.99, -3.44, 30.62], [-3.99, -1.72, 29.85], [-2.0, 0.01, 28.74], [-5.99, -3.44, 27.82], [-3.99, -1.72, 26.84], [-6.49, -0.85, 25.87], [-6.0, -3.44, 24.88], [-3.98, -1.72, 23.92], [-6.45, -0.91, 23.01], [-5.99, -3.44, 21.75], [-4.26, -1.53, 20.82], [-1.05, 4.45, 20.36]], "largest_force_eV_per_A": 0.035}, "run_times": ["structure search with the learned potential PET-MAD and D3 (95 atoms): 153 s on 16 vCPUs (AMD EPYC).", "r²SCAN+rVV10 relaxation of a slab in our DFT code, 5 runs (39 to 95 atoms): 30 to 168 s each on 16 vCPUs (AMD EPYC).", "r²SCAN+rVV10 single point of a slab in our DFT code, 5 runs (39 to 95 atoms): 30 to 310 s each on 16 vCPUs (AMD EPYC)."]}